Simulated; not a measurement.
{"formula": "Na3SbS4", "space_group": "P-42_1c", "property": "the electronic and static permittivities, Born charges and optical vibrations at Γ", "method": {"name": "the dielectric response, starting from the crystal as relaxed in r²SCAN", "program": "our DFT code", "run_in": "r²SCAN", "as_run": ["Our DFT code calculated the response to a field and the vibrations at Γ by perturbation theory in r²SCAN, for the relaxed crystal."], "by_quantity": ["birefringence: r²SCAN, of the electrons alone, at long wavelengths; in size", "refractive index: r²SCAN, of the electrons alone, at long wavelengths"], "in_general": "Perturbation theory gives the electronic permittivity and, except in most magnets, the Born charges. Where it can't take the ground state's functional, another stands in. Harmonic vibrations give the ions' part. Against measurements, r²SCAN's electronic permittivity was typically 5% off (HSE06's 2%), at worst 31% high or 66% low, and the top frequency 3%. Across 120 crystals, r²SCAN's static permittivity was typically 4% off below 20, and 21% above. Our DFT code gives the electrons' response and force constants. A repeat uses VASP. Our own scripts take slopes where runs give only forces or Berry phases, impose symmetry and sum rules, find the modes, and apply Gonze and Lee's formulas."}, "notes": ["Our DFT code calculated the response to a field and the vibrations at Γ by perturbation theory in r²SCAN, for the relaxed crystal."], "structure": {"cell": {"a": 7.133, "c": 7.34}, "sites": [["Na", "2a", 0, 0, 0], ["Na", "4d", 0, 0.5, 0.0783], ["Sb", "2b", 0, 0, 0.5], ["S", "8e", 0.1702, 0.2104, 0.3191]], "relaxed_in": "r²SCAN", "starting_structure": "a measured one from the Crystallography Open Database"}, "values": {"electronic_permittivity": 4.28, "static_permittivity": 12.7, "refractive_index": 2.068, "birefringence": 0.016, "lowest_optical_vibration_at_Γ_in_cm⁻¹": 27, "highest_vibration_at_Γ_without_the_longitudinal_shift_in_cm⁻¹": 392, "highest_vibration_at_Γ_with_the_longitudinal_shift_in_cm⁻¹": 402}, "notes_on_the_results": {"notes": ["Electronic permittivity ε∞, with the ions held: 4.30 in the plane of a and b and 4.23 along c, with a mean of 4.28. Well below the gap and above the vibrations, the mean gives a refractive index of 2.068, and the birefringence is 0.016, with the lower index for a field along c.", "Born charges in e, as means over directions: Na1 +1.27, Na2 +1.18 (principal values +1.08, +1.09 and +1.38), Sb +3.07, S −1.68 (principal values −2.17, −1.45 and −1.41).", "Static permittivity, with the ions free and the cell held: 13.5 in the plane of a and b and 11.2 along c, with a mean of 12.7. Of the 8.43 that the ions add to the mean, 3.59 comes from the vibration at 58 cm⁻¹ (kinetic energy 84% Na), 1.38 from that at 196 cm⁻¹ (59% S and 35% Na) and 0.95 from that at 74 cm⁻¹ (84% Na). The polar vibrations' mean frequency, weighted by what each adds and taken over inverse squares, is 76 cm⁻¹.", "Optical vibrations at Γ, without the longitudinal shift, run from 27 to 392 cm⁻¹, and number 45. The lowest one's kinetic energy is 58% Na and 38% S, and the highest one's 72% S and 26% Sb. With the field that a long polar wave brings, the highest frequency in any direction is 402 cm⁻¹."]}, "run_times": {"this_calculation": ["Our DFT code, r²SCAN DFPT Γ-point phonons, permittivity and Born charges with their ground state (16 atoms, 48 k-points, further k-points of its own for the field's response): 31 s on 16 vCPUs (AMD EPYC)."]}}